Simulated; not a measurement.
{"formula": "Y5Sc4Pd4", "space_group": "I4/m", "property": "magnetic moments under pressure", "method": {"name": "r²SCAN, from cells of slightly less and more volume with the shape and atoms relaxed, at 0 K", "program": "dft", "known_error": "In our tests of r²SCAN on three strongly magnetic metals, the net moment's fall with pressure was within 12% of the measured one in two of them, but three times too small in YFe₂, and in 29 crystals whose d ln m/d ln V was 1 or more, another meta-GGA found no magnetic order in half, and typically differed by a factor of two in the rest."}, "caution": "The crystal's structure or ground state is in some doubt; see the notes after the results.", "structure": {"cell": {"a": 13.014, "c": 3.708}, "sites": [["Y", "2a", 0, 0, 0], ["Y", "8h", 0.3021, 0.3671, 0], ["Sc", "8h", 0.1227, 0.5742, 0], ["Pd", "8h", 0.0446, 0.2335, 0]], "relaxed_in": "r²SCAN", "starting_structure": "a calculated one from the Alexandria database"}, "values": {"log_moment_slope_with_log_volume": -0.02, "hydrostatic_bulk_modulus_GPa": 66.0}, "ground_state": {"method": "r²SCAN", "program": "dft", "energy_above_hull_meV_per_atom": 57, "magnetic_order": "antiferromagnetic"}, "notes_on_the_results": {"notes": ["With 2% less and more volume (steps of 0.02 in ln V), and the shape and atoms relaxed, in the same magnetic order, the pressure changes by +1.37 and −1.27 GPa, which is a bulk modulus of 66.0 GPa. Each 1% of volume changes a by 0.40% and c by 0.20%.", "The integral of the spin density's size, which is 0.28 μB per atom, changes by −0.07% when squeezed and by −0.17% when stretched, so d ln m/d ln V is −0.02.", "The remaining notes are on the crystal's structure and ground state.", "DFT often gives a metal weak moments that the real one lacks, so this one's may not be real.", "In its magnetic order, a distortion shifts atoms by up to 0.04 Å, which is averaged out in the structure that is given."]}, "run_times": {"this_property": ["r²SCAN relaxation in a fixed cell, 9 runs (13 atoms, 320 k-points, spin-polarised): from 2.2 min (2 steps) to 8.3 min (4 steps) on 16 vCPUs, summing to 36 min."]}}